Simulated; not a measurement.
{"formula": "SrCaSn2Te4", "space_group": "P2/m", "property": "Seebeck coefficient against doping and temperature", "of": {"carriers": "holes"}, "method": {"name": "Boltzmann equation at a constant relaxation time, on HSE06's bands with spin–orbit coupling, as our own script fitted them to its levels and r²SCAN's", "program": "The DFT code and BoltzTraP2 26.3.1", "known_error": "In our only tests with gaps over 1 eV in r²SCAN, on three oxides and TiCoSb, whose gaps reach 2.2 eV, it fell short of all 14 measured coefficients, typically by a third."}, "notes": ["BoltzTraP2 interpolated the bands from 290 k-points that symmetry leaves distinct, and misses further points near the edges by about 1 meV.", "Each mass is that of one parabolic band with as many holes and the same conductivity or Seebeck coefficient.", "The values without an axis are for grains of all orientations side by side. In so low a symmetry the axes are the conductivity's principal ones, which are found anew at each doping and temperature.", "While one sign of carrier conducts, the coefficient depends on how the relaxation time changes with energy, and not on its length. The second set of values has scattering in proportion to the density of states, which in doped crystals missed measurements by more, nearly always falling short, and sometimes had the wrong sign.", "Doping only moves the Fermi level in the static crystal's bands, which is crude at 10²¹ per cm³. Phonon drag and polarons are left out, and whether the crystal can be so doped or so heated isn't calculated.", "The remaining notes are on the crystal's structure and ground state.", "The gap in r²SCAN+rVV10 is typically 20 to 30% too narrow, by our tests.", "With spin–orbit coupling a gap in r²SCAN+rVV10 is usually too narrow, so it needn't be nearer the real one than the gap without."], "caution": "Some of these results are doubtful; see the notes after them.", "values": {"net_doping_per_cm3": [1e+18, 1e+19, 1e+20, 1e+21], "seebeck_coefficient_microvolt_per_K": {"300 K": [324, 149, 62, 35], "600 K": [442, 255, 126, 57], "900 K": [533, 341, 184, 79]}, "seebeck_coefficient_with_scattering_by_density_of_states_microvolt_per_K": {"300 K": [258, 90, 8, -11], "600 K": [354, 166, 31, -20], "900 K": [423, 229, 66, -19]}, "seebeck_coefficient_by_axis_microvolt_per_K": {"best conducting": {"300 K": [322, 148, 63, 36], "600 K": [442, 255, 128, 63], "900 K": [534, 342, 184, 84]}, "second": {"300 K": [322, 148, 62, 38], "600 K": [442, 255, 128, 54], "900 K": [535, 343, 188, 73]}, "third": {"300 K": [328, 153, 61, 28], "600 K": [444, 256, 121, 53], "900 K": [530, 337, 177, 80]}}, "conductivity_over_relaxation_time_1e18_per_ohm_m_s": {"300 K": [0.097, 0.89, 6.4, 36], "600 K": [0.079, 0.75, 6.0, 33], "900 K": [0.063, 0.61, 5.2, 30]}, "conductivity_over_relaxation_time_by_axis_1e18_per_ohm_m_s": {"best conducting": {"300 K": [0.11, 1.0, 7.2, 43], "600 K": [0.089, 0.85, 6.7, 39], "900 K": [0.071, 0.69, 5.8, 35]}, "second": {"300 K": [0.11, 0.99, 7.0, 42], "600 K": [0.087, 0.83, 6.6, 38], "900 K": [0.07, 0.68, 5.8, 33]}, "third": {"300 K": [0.072, 0.68, 5.1, 23], "600 K": [0.06, 0.58, 4.6, 22], "900 K": [0.048, 0.47, 3.9, 20]}}, "undoped_seebeck_coefficient_microvolt_per_K": {"900 K": -80}, "undoped_seebeck_coefficient_with_scattering_by_density_of_states_microvolt_per_K": {"900 K": 91}, "undoped_seebeck_coefficient_by_axis_microvolt_per_K": {"best conducting": {"900 K": -189}, "second": {"900 K": -164}, "third": {"900 K": 411}}, "undoped_conductivity_over_relaxation_time_1e18_per_ohm_m_s": {"900 K": 0.00078}, "undoped_conductivity_over_relaxation_time_by_axis_1e18_per_ohm_m_s": {"best conducting": {"900 K": 0.00099}, "second": {"900 K": 0.00095}, "third": {"900 K": 0.00038}}, "undoped_carriers_of_each_sign_per_cm3": {"900 K": 5800000000000000.0}, "fermi_level_below_the_valence_band_top_eV": {"300 K": [-0.03, 0.05, 0.21, 0.47], "600 K": [-0.13, 0.0, 0.18, 0.45], "900 K": [-0.27, -0.08, 0.13, 0.43]}, "conductivity_mass_in_electron_masses": {"300 K": [0.29, 0.32, 0.44, 0.78], "600 K": [0.36, 0.37, 0.47, 0.85], "900 K": [0.45, 0.46, 0.55, 0.95]}, "seebeck_mass_in_electron_masses": {"300 K": [0.26, 0.28, 0.46, 1.2], "600 K": [0.34, 0.35, 0.52, 0.97], "900 K": [0.45, 0.47, 0.6, 0.92]}, "highest_power_factor_over_relaxation_time_1e10_W_per_m_K2_s": {"300 K": 5.0, "600 K": 14, "900 K": 23}, "doping_at_that_power_factor_per_cm3": {"300 K": 8e+20, "600 K": 5e+20, "900 K": 4e+20}, "seebeck_coefficient_at_that_power_factor_microvolt_per_K": {"300 K": 41, "600 K": 79, "900 K": 117}, "with_a_coefficient_of_at_least_100_microvolt_per_K": {"highest_power_factor_over_relaxation_time_1e10_W_per_m_K2_s": {"300 K": 2.0, "600 K": 12}, "doping_at_that_power_factor_per_cm3": {"300 K": 3e+19, "600 K": 2e+20}, "seebeck_coefficient_at_that_power_factor_microvolt_per_K": {"300 K": 101, "600 K": 101}}, "gap_of_these_bands_eV": 1.36}, "structure": {"cell": {"a": 7.88, "b": 4.547, "c": 7.949, "beta": 109.26}, "sites": [["Sr", "1a", 0, 0, 0], ["Ca", "1e", 0.5, 0.5, 0], ["Sn", "1f", 0, 0.5, 0.5], ["Sn", "1g", 0.5, 0, 0.5], ["Te", "2m", 0.2555, 0, 0.7471], ["Te", "2n", 0.259, 0.5, 0.2567]], "relaxed_in": "r²SCAN+rVV10", "starting_structure": "a calculated one from the Alexandria database"}, "ground_state": {"method": "r²SCAN+rVV10", "program": "dft", "energy_above_hull_meV_per_atom": 61, "magnetic_order": "none"}, "notes_on_the_results": {"notes": ["The bands are r²SCAN's, corrected by a fit to HSE06's own levels at 38 k-points. Near the edges the fit misses a point that is left out of it by about 7 meV, on average.", "The bands have a gap of 1.36 eV, against a gap of 1.17 eV in r²SCAN with spin–orbit coupling.", "Within 0.3 eV of their top, the valence bands have maxima at the zone-boundary point k = (0, 0, 0.5) (one valley). Here k is in the reciprocal axes of the conventional cell. Valleys with a barrier of under 15 meV between them count as one.", "The undoped values hang on the gap, and the coefficient above all on the assumption that electrons and holes have the same relaxation time. At 900 K the two sets disagree even in its sign, so the bands alone don't settle it. At 900 K they hold only for a perfect crystal, since a real one's defects can outnumber so few carriers. At 300 and 600 K the gap is too wide for the sums to give them.", "The highest power factor is sought among the dopings of 10¹⁷ to 10²¹ per cm³ that give the coefficient the carriers' own sign, and leave the Fermi level within 0.5 eV of the gap. At 300 and 600 K its coefficient is under 100 μV/K in size, so the carriers' own conduction of heat would leave a poor thermoelectric."]}, "run_times": {"this_property": ["r²SCAN single point, 2 runs (8 atoms): 8 s (32 k-points) and 15 s (128 k-points) on 4 vCPUs (AMD EPYC).", "r²SCAN single point with band energies, 5 runs (8 atoms, 32 k-points): from 7 s (bands at 15 k-points) to 32 s (bands at 94 k-points) on 4 vCPUs (AMD EPYC), summing to 71 s.", "r²SCAN+SOC single point with band energies, 9 runs (8 atoms, 32 k-points): from 12 s (bands at 8 k-points) to 51 s (bands at 64 k-points) on 16 vCPUs, summing to 3.3 min.", "Gaussian-process model of a hybrid's correction to the bands, 3 runs: 2 s each on 4 vCPUs (AMD EPYC), summing to 6 s.", "HSE06+SOC single point with band energies, 2 runs (8 atoms, 18 k-points, light settings): 2.2 min (bands at 12 k-points) and 4.5 min (bands at 18 k-points) on 16 vCPUs (Intel Xeon).", "BoltzTraP2, band interpolation and Boltzmann transport (8 atoms, 8 bands, 290 irreducible k-points): 17 s on 4 vCPUs (AMD EPYC).", "BoltzTraP2, band interpolation and search for valleys (8 atoms, 8 bands, 290 irreducible k-points): 10 s on 4 vCPUs (AMD EPYC).", "Together these used 2.8 vCPU-hours."]}}